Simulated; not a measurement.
{"formula": "EuAsO4", "space_group": "I4_1/amd", "property": "a calculation that gave no result", "of": {"calculation": "magnetocrystalline anisotropy", "settings": {"functional": "r2SCAN", "self-consistent": true}}, "method": {"name": "magnetocrystalline anisotropy, for the crystal as relaxed in r²SCAN", "program": "dft"}, "notes": ["The remaining notes are on the crystal's structure and ground state.", "A real form can lie above another if it is made at high pressure or temperature. DFT can also misrank two forms, as r²SCAN puts rutile above anatase, and hcp Co above bcc.", "r²SCAN puts Eu's filled 4f levels too high, which narrows the gap of a compound of divalent Eu or closes it, and its volume can be 5% too small. It also binds trivalent Eu too weakly, by about 0.6 eV for each Eu atom beyond its usual error, in our test against measurement.", "Beside the open 4f shell of trivalent Ce, Eu or Yb, the gap in r²SCAN usually opens at the 4f levels, and was 4 to 8 times too narrow in our tests on five oxides.", "r²SCAN can choose the wrong magnetic order, or give one to a crystal that really has none."], "caution": "The crystal's structure or ground state is in some doubt; see the notes after the results.", "structure": {"origin_choice": 2, "cell": {"a": 7.195, "c": 6.379}, "sites": [["Eu", "4a", 0, 0.75, 0.125], ["As", "4b", 0, 0.25, 0.375], ["O", "16h", 0, 0.0706, 0.2042]], "relaxed_in": "r²SCAN", "starting_structure": "a measured one from the Crystallography Open Database"}, "ground_state": {"method": "r²SCAN", "program": "dft", "energy_above_hull_meV_per_atom": 9, "magnetic_order": "ferromagnetic", "kind_of_order_is_decided_in_this_method": false}, "notes_on_the_results": {"notes": ["The anisotropy is not settled, since the spins' response to spin–orbit coupling comes out unstable. An unstable response may be the method's fault, or the calculated collinear order may be no minimum.", "The remaining notes are on the crystal's structure and ground state.", "The crystal lies 9 meV per atom above another structure of this formula, one built by analogy with a form of NdAsO₄, in space group I4_1/a.", "Its Eu has a moment of about 6 μB, which marks it as trivalent, or nearly so. The real trivalent ion has no moment in its ground state, since its orbital moment, which is left out here, cancels its spin. r²SCAN also puts its one empty majority-spin 4f level at or just above the Fermi level, which closes any real gap or makes it far too narrow.", "The magnetic order is undecided, since an order that lay near or below parallel spins in rougher runs has no final run on this structure.", "A distortion to a lower symmetry shifts atoms by up to 0.01 Å, which is averaged out in the structure that is given.", "The bands are those of the cell of 48 atoms that gives the energy. It is made of copies or near copies of a smaller one, of 12 atoms, but a fresh run in that ended 2.9 meV per atom higher, with a gap of 0.46 eV on its own k-mesh. Such a difference can come from another state of the electrons, from a slight distortion that is lost, or from the k-mesh.", "A further start on the same structure and k-points, with the DFT code's light search for a lower state, ended at the same energy, as far as two builds can be compared. That search tries few states, and is no full test of this one's stability, so there may be a lower one, with other bands."]}, "run_times": {"this_calculation": ["r²SCAN single point with force-theorem magnetic anisotropy, stopped by an error, 3 runs (48 atoms, 3×3×3 k-mesh, spin-polarised): 3.9 to 9.9 min each on 16 vCPUs (AMD EPYC), summing to 23 min."]}}